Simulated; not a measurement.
{"formula": "CrPt2Sn4", "space_group": "R-3m", "property": "plasma frequency and Fermi velocity", "method": {"name": "r²SCAN", "program": "The DFT code and BoltzTraP2 26.3.1", "known_error": "In our tests on 28 metals, its plasma frequencies missed the measured ones by 13% in the median and were mostly too high, most of all in the magnets Fe and FeSn, at 1.7 and 2.6 times the measured."}, "notes": ["BoltzTraP2 interpolated the bands from 438 irreducible k-points. The sums over the Fermi surface are at 300 K, without spin–orbit coupling. The plasma frequency is Drude's, unscreened. All electrons are taken to have one mean free path λ, which isn't calculated. Correlations that make electrons heavier are left out.", "These are the figures of the magnetic order that is given, and can change much with that order.", "The remaining notes are on the crystal's structure and ground state.", "r²SCAN puts the magnetic metals Cr, Fe and Co too low in energy beside many of their compounds, so one that has been made can seem unstable, most of all where that element is among its competing phases.", "r²SCAN can give a metal moments that are too large, or that the real one lacks, and can choose the wrong order."], "values": {"plasma_frequency_eV": 5.14, "rms_fermi_velocity_1e5_m_per_s": 7.99, "resistivity_times_mean_free_path_1e-16_ohm_m2": 15.4, "lowest_plasma_frequency_eV": 3.74, "highest_plasma_frequency_eV": 5.71, "resistivity_times_mean_free_path_along_best_axis_1e-16_ohm_m2": 12.8, "resistivity_times_mean_free_path_along_worst_axis_1e-16_ohm_m2": 26.4, "spin_polarisation_of_current_percent": 15}, "structure": {"cell": {"a": 4.348, "c": 27.771}, "sites": [["Cr", "3a", 0, 0, 0], ["Pt", "6c", 0, 0, 0.0974], ["Sn", "6c", 0, 0, 0.2008], ["Sn", "6c", 0, 0, 0.3848]], "relaxed_in": "r²SCAN", "starting_structure": "a calculated one from the Alexandria database"}, "ground_state": {"method": "r²SCAN", "program": "dft", "energy_above_hull_meV_per_atom": 20, "magnetic_order": "ferromagnetic"}, "notes_on_the_results": {"notes": ["The plasma frequency is 5.71 eV in the ab plane and 3.74 along c, with a root mean square of 5.14.", "The resistivity times λ is 12.8 × 10⁻¹⁶ Ω m² in the ab plane and 26.4 along c, with a harmonic mean of 15.4.", "The mean plasma frequency is 3.90 eV for the majority spin and 3.34 eV for the minority spin, which add in squares. In these sums the two spins have 0.18 and 0.17 states per eV and atom, with root-mean-square velocities of 8.44 and 7.48 × 10⁵ m/s. With one relaxation time, the current's spin polarisation is 15%, in favour of the majority spin."]}, "run_times": {"this_property": ["r²SCAN single point with band energies, 5 runs (7 atoms, 784 k-points, spin-polarised): from 10 s (bands at 66 k-points) to 39 s (bands at 320 k-points) on 16 vCPUs, summing to 2.0 min.", "BoltzTraP2, band interpolation and Boltzmann transport, 3 runs (7 atoms, 12 bands): from 15 s (66 irreducible k-points) to 18 s (144 irreducible k-points) on 4 vCPUs (Intel Xeon), summing to 48 s.", "Together these used 36 vCPU-minutes."]}}